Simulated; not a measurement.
{"formula": "Ca7Tl2PbN2", "space_group": "Cmmm", "property": "optical response and colour of a metal", "method": {"name": "r²SCAN", "program": "dft", "known_error": "In our tests on 21 metals, its reflectance near 633 nm missed the measured one by 4 percentage points in the median, but by 19 to 28 in copper, TiN and AuAl₂, and in an earlier test by 38 in VN."}, "notes": ["The spectrum is that of independent particles, without local fields or spin–orbit coupling. The free electrons' damping isn't calculated, but taken as 0.1 eV. The transitions between bands are smeared by 0.1 eV, and their lifetimes, which would smooth peaks and dips, are left out.", "A reflectance is a flat surface's at normal incidence, and the colour is that of its mirror reflection in daylight. They and ε are means over polarisations. The film is free-standing and has that mean ε, and the sunlight is AM1.5G. The sphere is far smaller than the wavelength, and a value for a range is a mean over photon energy.", "The lowest plasmon is taken as the first energy at which ε₁ rises through zero with an ε₂ under 2, or under 5 if that zero is sharp. The strongest peak of energy loss can lie far higher. Over 8 eV ε₁ often grazes zero, so the plasmon can be many eV wide, and another zero could have counted. Its energy hasn't been tested against measurement."], "values": {"unscreened_plasma_energy_of_free_electrons_eV": 2.9, "least_unscreened_plasma_energy_over_polarisations_eV": 1.76, "polarisation_of_plasmon_and_onset": "along c", "lowest_plasmon_eV": 10.02, "interband_onset_eV": null, "reflectance_percent": {"450 nm": 41, "550 nm": 41, "633 nm": 42, "650 nm": 41}, "permittivity_at_633_nm": {"ε1": 5.6, "ε2": 16}, "interband_ε2": {"0.5 eV": 9.3, "0.75 eV": 5.2, "1 eV": 3.7, "1.25 eV": 4.6, "1.5 eV": 8.8, "2 eV": 15, "3 eV": 6.1, "5 eV": 5.1}, "colour_CIELAB": {"L*": 71, "a*": 0, "b*": 1, "C*": 1}, "sunlight_absorbed_by_an_opaque_piece_percent": 57, "daylight_through_a_10_nm_film_percent": 33, "width_of_hyperbolic_range_eV": 0.57, "absorption_of_a_small_sphere_in_water_um2_per_um3": {"400 to 700 nm": 18, "700 to 1350 nm": 8.9}, "mean_interband_ε2_from_800_to_2500_nm": 5.7}, "structure": {"cell": {"a": 4.937, "b": 24.587, "c": 4.835}, "sites": [["Ca", "2a", 0, 0, 0], ["Ca", "4i", 0, 0.1956, 0], ["Ca", "4i", 0, 0.4027, 0], ["Ca", "4j", 0, 0.0959, 0.5], ["Tl", "4j", 0, 0.2943, 0.5], ["Pb", "2c", 0.5, 0, 0.5], ["N", "4i", 0, 0.1022, 0]], "relaxed_in": "r²SCAN", "starting_structure": "a calculated one from the Open Quantum Materials Database"}, "ground_state": {"method": "r²SCAN", "program": "dft", "energy_above_hull_meV_per_atom": 0, "magnetic_order": "none"}, "notes_on_the_results": {"notes": ["The free electrons' plasma energy is 2.90 eV (2.1 along a, 1.8 along b and 4.2 along c). The plasmon is given for light polarised along c, where the crystal conducts best. That polarisation's ε₁ first rises through zero at 1.49 eV, but with an ε₂ of 3.0 that is too damped to count as a plasmon. With such a loss a zero counts only if its width is under a fifth of its energy, and this one's width is 0.45 eV. The lowest zero that is sharp, or has little loss, is the plasmon at 10.02 eV.", "Up to 8 eV, the mean ε₂ of the transitions between bands has local peaks of 16 at 1.9 eV and 11 at 4.0 eV. For light polarised along c, the ε₂ of the transitions between bands is already over 1 at 0.3 eV, the lowest energy that is looked at, so no onset is given. A clear window, in which it stays under 1 just above the plasmon, is looked for only where the plasmon lies under 5 eV.", "At 633 nm, by axis, ε is −0.72 + 20i along a, 13 + 23i along b and 4.2 + 4.1i along c. Depending on the polarisation, it reflects 55% along a, 51% along b and 21% along c, a contrast of 34 points.", "Between 0.5 and 5 eV, a small sphere of it in water absorbs with its most prominent peak at 3.04 eV, where its cross-section for each volume is 35 μm² per μm³ and ε is −3.2 + 5.7i for the polarisation that absorbs most. By 5 eV that cross-section has risen further, to 98. The sphere's plasmon needs ε₁ near −3.5 and a small ε₂.", "From 0.75 eV to 1.32 eV the crystal is hyperbolic: ε₁ is negative for one polarisation and positive for another, and in both larger in size than ε₂. The loss matters least at 0.97 eV, where ε is 8.7 + 3.1i along a, 12 + 5.9i along b and −12 + 4.4i along c. Its lower end is set by the positive ε₁, and just beyond it ε is 6.3 + 6.7i along b. Its upper end is set by the negative ε₁, and just beyond it ε is −2.7 + 2.8i along c."]}, "run_times": {"this_property": ["r²SCAN single point with independent-particle optics (12 atoms, 243 k-points, 178 bands, k·p interpolation between the k-points): 3.7 min on 4 vCPUs (Intel Xeon)."]}}